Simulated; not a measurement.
{"formula": "Cs2MnP2O7", "space_group": "Pnma", "property": "refractive index and optical absorption", "method": {"name": "r²SCAN+U by independent particles, moved to HSE06's gap, without excitons, local fields, phonons or spin–orbit coupling", "program": "dft", "known_error": "We have no test on magnets, and in our tests on 54 other crystals with direct gaps over 1.2 eV, it missed the refractive index measured below the gap by 3% on average."}, "notes": ["In a magnet one shift for all transitions is crude, and those within an ion's own shell, which colour many such crystals, are missing.", "The onsets share the error of HSE06's gap. We have no test on such salts of divalent manganese, and in our tests on ten ionic halides without moments, to which it gave 4 to 6 eV, HSE06 was 1.1 to 2.6 eV narrower than the measured band gap.", "The remaining notes are on the crystal's structure and ground state.", "In our tests on oxides of divalent Mn or Ni, the gap in r²SCAN with a U was mostly too narrow, by up to 1.8 eV.", "r²SCAN+U can choose the wrong magnetic order, or give one to a crystal that really has none."], "structure": {"cell": {"a": 16.363, "b": 5.412, "c": 9.879}, "sites": [["Cs", "4c", 0.0801, 0.25, 0.1531], ["Cs", "4c", 0.3867, 0.25, 0.0275], ["Mn", "4c", 0.3134, 0.25, 0.3896], ["P", "4c", 0.0847, 0.25, 0.7727], ["P", "4c", 0.2593, 0.25, 0.7267], ["O", "4c", 0.0141, 0.25, 0.6754], ["O", "4c", 0.1656, 0.25, 0.6719], ["O", "4c", 0.3102, 0.25, 0.5983], ["O", "8d", 0.0922, 0.0157, 0.8571], ["O", "8d", 0.229, 0.5164, 0.3102]], "relaxed_in": "r²SCAN+U (U = 1.7 eV on Mn)", "starting_structure": "a calculated one from the Materials Cloud three-dimensional crystals database, as copied in the data set Massive Atomic Diversity"}, "values": {"refractive_index_at_long_wavelengths": 1.59, "electronic_permittivity": 2.52, "refractive_index_at_589_nm": 1.6, "refractive_index_at_589_nm_by_polarisation": {"along a": 1.59, "along b": 1.6, "along c": 1.61}, "birefringence_at_long_wavelengths": 0.013, "birefringence_at_589_nm": 0.014, "abbe_number": 65, "onset_of_direct_absorption_at_1_per_μm_eV": 6.13, "onset_above_band_gap_eV": 1.11, "onset_of_direct_absorption_at_10_per_μm_eV": 7.64, "direct_absorption_at_589_nm_per_μm": 0, "efficiency_of_an_ideal_solar_cell_0.5_μm_thick_by_direct_absorption_percent": 0.0}, "ground_state": {"method": "r²SCAN+U", "program": "dft", "energy_above_hull_meV_per_atom": 0, "magnetic_order": "antiferromagnetic"}, "notes_on_the_results": {"notes": ["Every transition is moved up by 0.94 eV, which makes the least direct gap 5.02 eV, as in HSE06. That is also its band gap.", "The transition across r²SCAN+U's least direct gap is forbidden or nearly so: its Kane energy 2|p|²/m is under 0.01 eV. The first transition at that point whose mean Kane energy is 1 eV or more lies 2.63 eV higher.", "Direct absorption that is under 1 per μm, but can still matter in a thick piece, begins at the least direct gap of 5.02 eV.", "Some polarisation reaches 1 per μm at 6.08 eV, and at 6.27 eV all of them do, a spread of 0.19 eV. By axis, it is first reached at 6.24 eV along a, 6.09 eV along b and 6.12 eV along c.", "Up to 12 eV, the mean ε₂, smoothed by 0.1 eV, has a peak of 2.2 at 10.9 eV."]}, "run_times": {"this_property": ["HSE06 single point with band energies (96 atoms, 4 k-points, bands at 1 k-point, spin-polarised): 1.9 min on 32 vCPUs (AMD EPYC).", "r²SCAN+U single point with independent-particle optics (96 atoms, 24 k-points, 12-point k-mesh for the optics, 722 bands, k·p interpolation between the k-points, spin-polarised): 8.6 min on 16 vCPUs (AMD EPYC).", "r²SCAN+U single point with independent-particle optics (96 atoms, 24 k-points, 1 k-point for the optics, 223 empty bands, spin-polarised): 12 min on 16 vCPUs (AMD EPYC).", "Together these used 6.7 vCPU-hours."]}}